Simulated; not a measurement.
{"formula": "GaCr3VTe8", "space_group": "R3m", "property": "plasma frequency and Fermi velocity", "method": {"name": "r²SCAN+rVV10", "program": "The DFT code and BoltzTraP2 26.3.1", "known_error": "In our tests on 28 metals, its plasma frequencies missed the measured ones by 13% in the median and were mostly too high, most of all in the magnets Fe and FeSn, at 1.7 and 2.6 times the measured."}, "notes": ["BoltzTraP2 interpolated the bands from 189 irreducible k-points. The sums over the Fermi surface are at 300 K, without spin–orbit coupling. The plasma frequency is Drude's, unscreened. All electrons are taken to have one mean free path λ, which isn't calculated. Correlations that make electrons heavier are left out.", "These are the figures of the magnetic order that is given, and can change much with that order.", "The remaining notes are on the crystal's structure and ground state.", "r²SCAN+rVV10 can give a metal moments that are too large, or that the real one lacks, and can choose the wrong order."], "caution": "Some of these results are doubtful; see the notes after them.", "values": {"plasma_frequency_eV": 0.59, "rms_fermi_velocity_1e5_m_per_s": 2.21, "resistivity_times_mean_free_path_1e-16_ohm_m2": 428, "lowest_plasma_frequency_eV": 0.54, "highest_plasma_frequency_eV": 0.62, "resistivity_times_mean_free_path_along_best_axis_1e-16_ohm_m2": 411, "resistivity_times_mean_free_path_along_worst_axis_1e-16_ohm_m2": 467, "spin_polarisation_of_current_percent": 32}, "structure": {"cell": {"a": 7.923, "c": 19.185}, "sites": [["Ga", "3a", 0, 0, 0], ["Cr", "9b", 0.1568, 0.8432, 0.4583], ["V", "3a", 0, 0, 0.6056], ["Te", "3a", 0, 0, 0.3743], ["Te", "3a", 0, 0, 0.8635], ["Te", "9b", 0.1505, 0.8495, 0.7075], ["Te", "9b", 0.1645, 0.8355, 0.2031]], "relaxed_in": "r²SCAN+rVV10", "starting_structure": "a calculated one, made by putting other elements into a structure from the Materials Project or the Crystallography Open Database and relaxing it with the learned potential PET-OMat"}, "ground_state": {"method": "r²SCAN+rVV10", "program": "dft", "energy_above_hull_meV_per_atom": 20, "magnetic_order": "ferromagnetic"}, "notes_on_the_results": {"notes": ["The plasma frequency is 0.62 eV in the ab plane and 0.54 along c, with a root mean square of 0.59.", "The resistivity times λ is 411 × 10⁻¹⁶ Ω m² in the ab plane and 467 along c, with a harmonic mean of 428.", "The mean plasma frequency is 0.48 eV for the majority spin and 0.35 eV for the minority spin, which add in squares. In these sums the two spins have 0.06 and 0.02 states per eV and atom, with root-mean-square velocities of 2.05 and 2.66 × 10⁵ m/s. With one relaxation time, the current's spin polarisation is 32%, in favour of the majority spin.", "In this method it has few carriers, whose number rests on a slight overlap of the bands, so these figures are only rough.", "The remaining notes are on the crystal's structure and ground state.", "The V ions lie on a symmetry axis and, by a rough count from the net moment, may have their d level partly filled, and no run started from a Jahn–Teller distortion that alternates from ion to ion. So r²SCAN+rVV10 could have missed a gap that needs such a distortion, or an order of the orbitals or charges.", "Spin–orbit coupling takes the ground state's density of states at the Fermi level from 0.15 to 0.26 per eV per atom."]}, "run_times": {"this_property": ["r²SCAN+rVV10 single point with band energies, 5 runs (13 atoms, 7×7×7 k-mesh, spin-polarised): from 54 s (bands at 77 k-points) to 2.3 min (bands at 320 k-points) on 16 vCPUs (AMD EPYC), summing to 7.7 min.", "BoltzTraP2, band interpolation and Boltzmann transport, 3 runs (13 atoms, 9 bands): from 3 s (189 irreducible k-points) to 4 s (77 irreducible k-points) on 4 vCPUs (AMD EPYC), summing to 11 s.", "Together these used 2.1 vCPU-hours."]}}